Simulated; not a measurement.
{"formula": "Ti4NbN2", "space_group": "R-3m", "property": "orbital make-up of the electronic states", "method": {"name": "r²SCAN, with Löwdin's projections of the states", "program": "our DFT code", "known_error": "In our tests on 61 crystals, our DFT code and VASP agreed within 0.05 eV on a centre and 1 point on a share nine times in ten, but another choice of orbitals often changes a share by 10 to 60% of itself, and typically moves a centre by 0.1 eV, or by 0.3 for an early metal's d and 0.7 for a metal's p."}, "notes": ["Our DFT code projects the states on free atoms' orbitals, made orthogonal by Löwdin's method, and our own script averages over energy, so counts and shares are approximate.", "A shell's centre is the mean energy of the middle 80% of its filled states, over all its element's atoms, and its marks are the means around their 10% and 90% points. Its count includes its share of the bonds, so a formally empty shell has one too.", "What a shell has below the lowest energy that is counted, as in the 2s bands of N, O and F, is left out, so its count can be short.", "Energies are from the Fermi level, and states are counted down to −12 eV. A shell may have gaps between its marks, so its centre is a mean and needn't be a level. Weight in a distant band can pull a mark far out, and the centre too.", "Densities of states are of both spins, and are converged to about 5%, except beside narrow peaks and in dips. Those at the Fermi level are averaged over about 0.1 eV, so beside a steep edge they take in its tail.", "The rest of the states lies in shells that aren't named, such as most elements' outer s, or in no orbital, as between the atoms. Most metals' empty p shells aren't projected on, so their neighbours' counts and shares take in part of that weight."], "caution": "The crystal's structure or ground state is in some doubt; see the notes after the results.", "values": {"filled_shells": {"Ti 3d": {"electrons_per_atom": 2.7, "centre_eV": -2.15, "lower_mark_eV": -5.8, "upper_mark_eV": -0.3}, "Nb 4d": {"electrons_per_atom": 4.3, "centre_eV": -1.51, "lower_mark_eV": -2.7, "upper_mark_eV": -0.3}, "N 2p": {"electrons_per_atom": 4.1, "centre_eV": -5.45, "lower_mark_eV": -6.6, "upper_mark_eV": -4.2}}, "states_at_the_fermi_level_per_eV_per_atom": 0.55, "mean_states_per_eV_per_atom_in_ranges_from_the_fermi_level": {"−1.5 to 0 eV": 0.8, "−0.3 to 0 eV": 0.93, "0 to 0.3 eV": 0.53, "0 to 1.5 eV": 0.68}, "shares_at_the_fermi_level_percent": {"Ti 3d": 70, "Nb 4d": 20, "N 2p": 2, "the rest": 7}, "states_at_the_fermi_level_per_eV_per_atom_of_its_element": {"Ti 3d": 0.68, "Nb 4d": 0.76, "N 2p": 0.048}}, "structure": {"cell": {"a": 2.973, "c": 36.418}, "sites": [["Ti", "6c", 0, 0, 0.1325], ["Ti", "6c", 0, 0, 0.4018], ["Nb", "3a", 0, 0, 0], ["N", "6c", 0, 0, 0.2333]], "relaxed_in": "r²SCAN", "starting_structure": "a calculated one from the Alexandria database"}, "ground_state": {"method": "r²SCAN", "program": "our DFT code", "energy_above_hull_meV_per_atom": 81, "magnetic_order": "ferromagnetic", "kind_of_order_is_decided_in_this_method": false}, "notes_on_the_results": {"notes": ["Within 1.5 eV of the Fermi level the density of states, per eV and atom and averaged over about 0.1 eV, is highest (1.15) at −0.25 eV. It stays above half of that from −0.93 to −0.03 eV. Within 1.5 eV of the Fermi level it is lowest (0.50) at +0.10 eV.", "The remaining notes are on the crystal's structure and ground state.", "The magnetic order is undecided, since the lowest states are too close to rank with confidence. DFT often gives a metal weak moments that the real one lacks, so this one's may not be real."]}, "run_times": {"this_property": ["Our DFT code, r²SCAN single point with density of states (7 atoms, 14×14×14 k-mesh, 25×25×25 k-mesh for the density of states, spin-polarised): 1.8 min on 16 vCPUs (Intel Xeon)."]}}